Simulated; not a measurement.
{"fragment": "Si3H8", "formula": "Si3H8", "covered_by": "F*, 25 in the cell, or 16.3 a nm²", "face": "NbSi₂(10-12)", "about": "Part of a network of reactions for the thermal atomic layer deposition of NbSi2 on itself. The slab was cut from the crystal at rev-vdW-DF2's lattice (a = 4.810, c = 6.607 Å), and is 7.6 Å thick, with its lowest 52% of atoms held and Si outermost. In rev-vdW-DF2 it had the lowest surface energy, by only 1 to 3%, of 24 endings of 6 low-index faces that aren't polar, each in its smallest cell, at chemical potentials midway between those of the film's equilibria with its two neighbouring solids. In rev-vdW-DF2's tests of this slab with Cl, CO and an adatom, a finer k-mesh than the energies' moved an energy of adsorption by up to 0.006 eV (0.5%), a wider cell (where the site was the same) by 0.01 eV (1.0%), and more held layers by 0.03 eV (2.5%), where the percentages are of those energies' mean size.", "method": "Plane-wave PAW DFT in our DFT code. rev-vdW-DF2 made the structures and vibrations, from starts that learned potentials proposed, and r²SCAN+rVV10, optB88-vdW and RPBE are single points on those structures. optB88-vdW is close kin to rev-vdW-DF2, so their agreement shows little. RPBE has no dispersion, so it binds large fragments too weakly, to the slab and to each other. A star marks what is adsorbed. Energies are electronic, with no zero-point energy unless they say so. PET-MAD ran with D3 dispersion. The slab is Nb27Si60, with its lowest 45 atoms held, in a cell of 1.53 nm² by 27.5 Å, with a dipole correction. Its k-mesh is 2×2 shifted for structures and 3×3 shifted for energies, which are extrapolated from a Gaussian smearing of 0.2 eV. Each energy had a search for lower electronic states. rev-vdW-DF2's also tested for a magnet, and the other methods have spin only where it found one. In a bond or a structure the slab's atoms are marked (s) and the layer's (l), and z is from the slab's highest atom under the layer alone. Atoms count as bonded within 1.22 times the sum of their covalent radii plus 0.1 Å, and hollows of different stacking aren't told apart. Wavenumbers are with the slab held still, so by the reduced mass the stretch of a bond to one of its atoms is too low, by up to about half where that atom is much the lighter. The layer is held still too, so the stretch of a heavy atom's bond to one of its light atoms can be several times too low. The layer's copies are spectators, and whatever the equation names is added to them. Every structure has that same count, which stay whole on the slab but are arranged anew, and its energy is taken against the layer alone, as its own search arranged it, which needn't be the lowest way. What is added can squeeze the spectators into the rest of a small cell, which can cost more than on a wide face at this coverage. Only a metal atom that is added, bare or in a complex, may bond to spectators, and not if one of its ligands is their like. Any other bond to one counts as another species, and so as another step. Whether such a layer would form, or last at a process's temperature, isn't tested here.", "the_layer_alone_in_rev-vdW-DF2": {"copies_by_their_bonds": {"F to 1 Si": 13, "F to 1 Nb and 1 Si": 10, "F to 2 Nb and 1 Si": 2}, "copies_under_a_slab_atom": 3, "it_rebuilds_the_face": "It moves atoms of the slab by up to about 1.6 Å."}, "known_errors": ["Against 9 binding energies of H, O and small molecules on Ru, Rh and Ir, derived from measurements, the mean absolute error was 0.33 eV (29% of the mean size) in rev-vdW-DF2, 0.49 (43%) in r²SCAN+rVV10, 0.33 (29%) in optB88-vdW and 0.29 (25%) in RPBE. In rev-vdW-DF2, all of them were too strong. RPBE's error is mostly that of NH₃ and two alkanes, which it binds too weakly or not at all. In rev-vdW-DF2, 7 differences between them of over 0.2 eV (0.61 on average) were 25% off, and 100% had the right sign. So rev-vdW-DF2 missed our pass mark (0.2 eV and 25%, with differences under 50% off and 85% right in sign). Trends between faces are barely tested. No measured case had a halogen, a precursor or a large ligand, or was on Mo or a compound.", "That check is of clean faces. Among spectators only two values were checked, water's binding among O on Ru and CO's barrier to burning among O on Rh (with 0.44 of a layer, against the measured 0.5), and the mean absolute error was 0.18 eV (20% of the mean size) in rev-vdW-DF2, 0.33 (37%) in r²SCAN+rVV10, 0.18 (21%) in optB88-vdW and 0.27 (30%) in RPBE. These are too few for a pass.", "A lower arrangement may exist. A fragment that is no step's reactant has seldom had such a start.", "Of 161 random states and tops on covered faces, a search twice as long from another seed found one lower by over 0.1 eV for 29 (18%), by 1.12 eV at most, and only a higher one for 25. It found one for 1 of the 2 that had none.", "In 14 random cases with no spin in the narrower cells, VASP's r²SCAN+rVV10 gave the saddles' heights over their two ends within 0.008 eV of this program's on average (1.0% of their mean size), and 0.04 eV at worst."], "search": "The learned potential PET-MAD relaxed 112 starts, and then 96 changes to the lowest. The starts brought the free molecule down onto the layer or into a hole in it, or took its poses from the clean face, so a lower form may lie behind a barrier. Some were set aside, as one of the slab's atoms left its site (50 starts); it broke up (10 starts). Another learned potential relaxed the lowest again. DFT relaxed 7 of the proposed structures. The given state is from one that was taken from the path of a step.", "reaction": "Si3H8(g) → Si3H8*", "its_energy_eV": {"covered": {"rev-vdW-DF2": -0.45, "r²SCAN+rVV10": -0.33, "optB88-vdW": -0.69, "RPBE": 0.47, "range": "1.16 eV, 239% of their mean size (0.36 eV without RPBE)", "signs": "differ, but only by RPBE's"}, "clean": {"rev-vdW-DF2": -1.53, "r²SCAN+rVV10": -1.59, "optB88-vdW": -1.12, "RPBE": -0.16}}, "rise_from_the_clean_face_eV": {"rev-vdW-DF2": 1.07, "r²SCAN+rVV10": 1.26, "optB88-vdW": 0.43, "RPBE": 0.63, "range": "0.83 eV, 98% of their mean size (0.83 eV without RPBE)", "signs": "agree"}, "in_rev-vdW-DF2": {"bonded": "H to 1 Si", "bonded_on_the_clean_face": "Si to 2 Nb and 1 Si (×2); H to 1 Nb (×4); Si to 1 Si", "bonds_to_the_slab_Å": {"H7–Si(s)": [1.73]}, "own_bonds_Å": {"Si1–H2": 1.48, "Si1–H3": 1.5, "Si1–H4": 1.49, "Si1–Si5": 2.35, "Si5–H6": 1.49, "Si5–H7": 1.61, "Si5–Si8": 2.35, "Si8–H9": 1.49, "Si8–H10": 1.49, "Si8–H11": 1.49}, "bader_charge_e": 0.15, "bader_charges_e": {"Si1": 2.19, "Si5": 0.78, "Si8": 2.17}, "work_function_eV": {"the_layer_alone": 6.65, "with_it": 5.68}, "wavenumbers_cm-1": "34 49 56 89 92 110 149 175 182 361 400 412 427 481 545 566 688 695 801 822 847 905 908 910 914 1774 2148 2151 2180 2185 2188 2210 2212", "to_the_nearest_spectators_Å": ["H7–F(l) 2.41", "H7–F(l) 2.44", "H6–F(l) 2.47"], "structure_Å": "Si1 0.00 0.00 3.43; H2 -0.43 -1.24 2.74; H3 -0.73 0.16 4.72; H4 1.47 0.02 3.68; Si5 -0.60 1.96 2.27; H6 -2.06 2.10 2.02; H7 -0.12 1.85 0.74; Si8 0.42 3.93 3.04; H9 -0.15 4.10 4.41; H10 0.07 5.09 2.18; H11 1.89 3.71 3.13; Si(s) 0.41 1.41 -0.85; F(l) 1.96 1.17 -0.28; F(l) -0.05 -0.19 -0.60; F(l) -4.12 2.60 0.76"}, "notes": ["Si3H8* is bound differently on the clean face (Si to 2 Nb and 1 Si (×2); H to 1 Nb (×4); Si to 1 Si), so the two faces' values are of unlike states."], "doubts": ["Some of these results are doubtful; see the notes after them."], "notes_on_the_results": {"doubts": ["Si3H8*, with the layer, moves an atom of the slab by about 2.03 Å, so it doesn't simply lie on the face as that was cut.", "On PET-MAD 39 of 112 starts of Si3H8* broke up, so it may split where it reaches the slab, as most of those starts put it in a ready hole in the layer. Its state is only the lowest that stayed whole.", "In rev-vdW-DF2 2 of 5 starts of Si3H8* on the clean face didn't stay as they were. The lowest of those became SiH3SiH2* + SiH2* + H*, 0.49 eV below the given state, which may be short-lived.", "On PET-MAD 33 of 112 starts of Si3H8* on the clean face broke up, so it may split as it lands. Its state is only the lowest that stayed whole."]}, "run_times": ["a search for a fragment's layers with the learned potential PET-MAD (123 atoms): 4,929 s on 16 vCPUs (AMD EPYC).", "anneals by molecular dynamics, and relaxations with a learned potential, and not DFT (112 atoms): 161 s on one shared H100.", "relaxations with a learned potential, and not DFT, 2 runs (112 to 123 atoms): 2 to 4 s each on one shared H100.", "rev-vdW-DF2 relaxation of a slab in our DFT code, 12 runs (112 to 123 atoms): 68 to 615 s each on 16 vCPUs (AMD EPYC, Intel Xeon).", "rev-vdW-DF2 single point on a slab in our DFT code, with a search for lower electronic states, 6 runs (112 to 123 atoms): 45 to 529 s each on 16 vCPUs (AMD EPYC, Intel Xeon).", "a search for a fragment's poses with the learned potential PET-MAD (98 atoms): 1,390 s on 16 vCPUs (AMD EPYC).", "a search for a fragment's poses among spectators with the learned potential PET-MAD (123 atoms): 1,335 s on 16 vCPUs (Intel Xeon).", "r²SCAN+rVV10 single point on a slab in our DFT code, with a search for lower electronic states, 3 runs (112 to 123 atoms): 152 to 349 s each on 16 vCPUs (AMD EPYC, Intel Xeon).", "optB88-vdW single point on a slab in our DFT code, with a search for lower electronic states, 3 runs (112 to 123 atoms): 56 to 161 s each on 16 vCPUs (AMD EPYC, Intel Xeon).", "RPBE single point on a slab in our DFT code, with a search for lower electronic states, 3 runs (112 to 123 atoms): 42 to 153 s each on 16 vCPUs (AMD EPYC, Intel Xeon).", "rev-vdW-DF2 force constants of an adsorbate by finite differences in our DFT code, 2 runs (123 atoms): 688 to 721 s each on 16 vCPUs (AMD EPYC)."]}